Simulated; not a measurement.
{"film": "amorphous Ga–Zn oxide (Ga:Zn = 1:5)", "defect": "an oxygen vacancy", "method": "Plane-wave PAW DFT in VASP 6.6.1, with the potentials In_d, Ga_d_GW, Zn, O and H, at 450 eV, in a periodic amorphous cell of about 72 metal atoms, made self-consistent at the one k-point (¼, ¼, ¼). Each run begins with a rough one in PBEsol, which in a charged cell gives a BRMIX warning, as it starts from neutral atoms. Every run is a single point at a structure that r²SCAN relaxed in our DFT code, in a cell that a learned potential had quenched. A defect's structure is a minimum from a search about one site. It needn't be the lowest there, nor its charge the stable one. The cell has one defect for about 100 O, and a uniform background cancels any charge. Its O are matched to the perfect film's by the least movement, which also names any vacant site, and a distance from the defect is from the nearest of that site and its H. r²SCAN and LAK are meta-GGAs, and HSE06 is a screened hybrid. A shift is a core electron's binding energy, as XPS sees it, less its element's mean in the perfect cell. An initial-state shift has no hole, and is that of the depth of r²SCAN's 1s level, for the metals too. A shift with the hole comes from the cost in total energy of taking an electron from one atom's O 1s, In 3d, Ga 2p or Zn 2p shell and out of the cell, while the valence electrons relax, without spin, and the atoms and the other core electrons are held. That cost less the 1s level's depth is set against its mean over eight O, or two atoms of that metal, drawn at random from the perfect cell, and the difference is added to the initial-state shift. A defect's cell is aligned with the perfect one on the levels of the half of the atoms that lie furthest from the defect. The atoms described are any hydroxyl's O, the nearest metal to any H on metal and, where electrons are trapped, the nearby metal or pair of metals whose spheres gain most s electrons in r²SCAN. Beside an H, those must also match the metals that hold the electrons in our DFT code. If that leaves no O or no metal, the most changed one is added, which is that within 4 Å whose 1s level the defect moves most, up or down. In, Ga and Zn count as bonded to O within 2.65, 2.35 and 2.5 Å, and to H within 2.45, 2.2 and 2.25, and H to O within 1.3.", "film's_making": "The film is modelled by 7 cubic, periodic and stoichiometric cells of 150 atoms, with no surface and no hydrogen of their own. A learned potential cooled each from a melt, at 30 K/ps from 1,900 to 700 K, at no pressure. Most compositions were cooled more slowly, but those like this one then tend to crystallise. 1 more of this film's cells was dropped for beginning to crystallise. r²SCAN relaxed the cells to zero pressure, though a cube keeps a shear stress of about 1 GPa, and aged them: it put a vacancy (neutral, and +2) or a proton at each O, or a hydride beside each metal atom, relaxed, undid that and relaxed again, and kept any form that was over 0.04 eV lower with no O–O or metal–metal bond. A wider search can still find lower ones. A sputtered or ALD film isn't made so, and its structure may differ.", "known_errors": "An initial-state shift can have the wrong sign beside a defect: in our first 450 or so defects, r²SCAN's hole added 0.4 to 1.0 eV at a hydroxyl, and took 0.3 to 1.0 eV from a metal with trapped electrons, 0.2 ± 0.1 from a hydride's metal and 0.1 ± 0.2 from an O beside a vacancy. Beside a charged defect that was alone, with no free carriers, the shifts would be roughly 0.2 eV higher for each positive charge and lower for each negative one, which can be 100% of them, and that isn't added. The few drawn atoms leave the zero of the shifts with a hole unsure by about 0.04 eV, or 8% of a shift of 0.5 eV. In five defects' cells, a cutoff of 600 eV or four k-points moved r²SCAN's shifts by at most 0.01 eV, or 2% of their mean size. Between gases, such shifts were within about 5% of those of PySCF with all electrons, though each metal had only two or three gases. No larger cell was tried, and no second code has repeated a film.", "lab_check": "Against hydroxyls' measured O 1s shifts in eight crystalline hydroxides and oxyhydroxides, r²SCAN's were 14% (0.16 eV) off on average, mostly too small, which passes our bar of 25%. LAK's and HSE06's were 12% off. In amorphous InGaZnO₄, ZnGa₂O₄ and ZnAl₂O₄, seven separations of O 1s from a metal's line, less the same in that metal's own oxide, were 92% (0.23 eV) off in r²SCAN, which misses that bar, though the sources themselves scatter by 0.1 to 0.3 eV. The shifts of metal–metal bonds in GaSe and InSe had the right sign and were 33% too small, but are too few for a test. No shift at a vacancy or a hydride was checked.", "series": "XPS shifts: oxygen vacancies in amorphous Ga–Zn oxide (Ga:Zn = 1:5)", "cell": {"name": "cell 1, site 86", "atoms_with_no_defect": "Ga12 Zn60 O78", "side_Å": 12.43, "film's_density_g/cm³": 5.27}, "charge": "0", "metals_about_the_vacant_site_in_the_perfect_film": "Ga2Zn", "atoms_within_4_Å_of_the_defect_or_described_below,_by_their_numbers_in_this_cell,_xyz_in_Å": "the vacant site: 0.00 0.00 0.00; Ga 8: -1.30 0.03 -0.62; Ga 0: 0.18 0.76 1.38; Zn 54: 1.53 -0.18 -0.72; O 75: -2.58 -0.89 0.37; O 82: 2.59 -0.57 0.93; O 118: -2.09 1.63 -1.06; O 88: 0.36 -0.26 2.88; O 97: -1.78 -1.11 -2.07; O 95: -1.14 2.00 1.90; O 119: 1.61 1.98 1.55; O 127: 2.10 1.49 -1.56; O 143: 1.69 -1.87 -1.68; Zn 70: -0.06 -2.05 -2.56; Zn 43: 1.65 -1.65 2.44; O 79: 0.84 -3.01 1.32; Zn 62: 2.14 2.91 -0.14; Zn 22: -2.55 2.50 0.69; Zn 58: 1.85 -3.23 -0.22; Ga 2: -3.17 -1.03 2.04", "atoms": [{"line": "O 1s of atom 118", "is": "the most changed O within 4 Å", "neighbours_(and_how_many_O_each_metal_has)": "Ga at 1.84 Å (3 O), Zn at 1.98 Å (4 O), Zn at 2.01 Å (4 O), Zn at 2.26 Å (5 O)", "from_the_defect_Å": 2.86, "in_the_perfect_film": "Ga at 1.81 Å (4 O), Zn at 1.99 Å (4 O), Zn at 2.00 Å (4 O), Zn at 2.20 Å (5 O)", "moved_from_there_Å": 0.12, "initial-state_shift_in_r²SCAN_eV": -0.09, "of_which_the_change_from_the_perfect_film_eV": -0.14, "shift_with_the_hole_eV": {"r²SCAN": -0.22, "LAK": -0.24, "HSE06": -0.24}}, {"line": "Ga 2p of atom 8", "is": "a metal with a share of the trapped electrons", "neighbours": "O at 1.84, 1.86 and 1.91 Å; nearest metal Ga at 2.59 Å", "from_the_defect_Å": 1.44, "in_the_perfect_film": "O at 1.80, 1.81, 1.83 and 1.87 Å; nearest metal Zn at 2.82 Å", "moved_from_there_Å": 0.36, "s_electrons_gained_in_r²SCAN": 0.06, "initial-state_shift_in_r²SCAN_eV": 0.51, "of_which_the_change_from_the_perfect_film_eV": 0.51, "shift_with_the_hole_eV": {"r²SCAN": 0.05, "LAK": 0.07, "HSE06": 0.08}}, {"line": "Ga 2p of atom 0", "is": "a metal with a share of the trapped electrons", "neighbours": "O at 1.82, 1.88 and 1.89 Å; nearest metal Ga at 2.59 Å", "from_the_defect_Å": 1.58, "in_the_perfect_film": "O at 1.80, 1.82, 1.86 and 1.87 Å; nearest metal Zn at 2.72 Å", "moved_from_there_Å": 0.25, "s_electrons_gained_in_r²SCAN": 0.05, "initial-state_shift_in_r²SCAN_eV": 0.52, "of_which_the_change_from_the_perfect_film_eV": 0.49, "shift_with_the_hole_eV": {"r²SCAN": 0.06, "LAK": 0.07, "HSE06": 0.07}}], "other_atoms_within_4_Å": {"columns": "the atom (and its neighbours), its distance from the defect in Å, its initial-state shift in r²SCAN, and the change in that from the perfect film, in eV", "rows": ["Zn 54 (3 O, was 4 O) 1.70 0.77 0.92", "O 75 (Ga2Zn) 2.76 0.17 -0.01", "O 82 (Zn4) 2.81 -0.12 0.12", "O 88 (Ga2Zn) 2.91 -0.01 -0.03", "O 97 (GaZn3) 2.95 0.42 -0.06", "O 95 (GaZn3) 2.98 0.13 -0.11", "O 119 (GaZn3) 2.99 0.23 -0.01", "O 127 (Zn4) 3.01 0.17 0.07", "O 143 (Zn4) 3.03 0.11 0.05", "Zn 70 (4 O) 3.28 -0.14 -0.15", "Zn 43 (4 O) 3.38 -0.41 -0.02", "O 79 (GaZn2) 3.39 -0.49 0.00", "Zn 62 (4 O) 3.62 0.13 -0.02", "Zn 22 (4 O) 3.64 -0.04 -0.09", "Zn 58 (4 O) 3.73 -0.25 0.01", "Ga 2 (4 O) 3.91 0.20 -0.04"]}, "initial-state_shifts_in_r²SCAN_of_the_cell's_77_O": {"mean_change_from_the_perfect_film_of_the_10_within_4_Å_eV": -0.01, "greatest_eV": {"here": 1.1, "at_the_same_sites_in_the_perfect_film": 1.13}, "number_over_+0.8_eV": {"here": 1, "at_the_same_sites_in_the_perfect_film": 1}}, "mean_seconds_for_one_hole_on_16_vCPUs,_with_the_last_two_starting_from_r²SCAN's_orbitals": {"the start in PBEsol": 221, "r²SCAN": 275, "LAK": 343, "HSE06": 2378}, "run_times": ["r²SCAN ground state, with core levels and field gradients, in VASP, 2 runs (149 to 150 atoms): 291 to 493 s each on 16 vCPUs (AMD EPYC, Intel Xeon).", "single points with a core hole in r²SCAN, then LAK, then HSE06, in VASP, 3 runs (149 atoms): 2,913 to 3,652 s each on 16 vCPUs (AMD EPYC).", "LAK ground state, with core levels and field gradients, in VASP (149 atoms): 633 s on 16 vCPUs (AMD EPYC).", "HSE06 ground state, with core levels and field gradients, in VASP (149 atoms): 2,056 s on 16 vCPUs (Intel Xeon)."]}